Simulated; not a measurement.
{"formula": "Cu3Se2Cl2", "space_group": "P2/m", "property": "Bader charges", "method": {"name": "r²SCAN, with Bader's analysis of the density", "program": "our DFT code", "known_error": "In our tests on over 100 crystals, our DFT code's and VASP's mean charges of an element differed by 0.01 e in the median, and by about 0.3 e at most, in perchlorates, where our DFT code's match a calculation with all the electrons."}, "notes": ["Sites are numbered by element in the order of the structure's list, and are given only where an element's atoms differ by 0.05 e or more.", "A Bader charge is not an oxidation state: in a salt it's usually smaller, and in an alloy it also counts how the atoms share the space.", "Our own script averages the atoms' charges, and gives any maximum of the density on a bond between two like atoms of a non-metal or metalloid to those atoms.", "Electrons between the atoms, as in an electride, count as an atom's unless the density has a maximum there.", "The remaining notes are on the crystal's structure and ground state.", "r²SCAN binds monovalent Cu in halides too weakly against divalent Cu and the metal, by 0.3 to 0.5 eV for each Cu atom in our tests against measurement. So it makes the real CuCl, CuBr and CuI unstable, and halides with less Cu too stable."], "caution": "The crystal's structure or ground state is in some doubt; see the notes after the results.", "values": {"mean_charges_e": {"Cu": 0.62, "Se": -0.28, "Cl": -0.64}, "charges_of_unlike_sites_e": {"Cu1": 0.69, "Cu2": 0.58}, "mean_basin_volumes_Å3": {"Cu": 13.8, "Se": 24.5, "Cl": 24.9}}, "structure": {"cell": {"a": 6.032, "b": 3.833, "c": 6.525, "beta": 111.77}, "sites": [["Cu", "1a", 0, 0, 0], ["Cu", "2n", 0.3612, 0.5, 0.6617], ["Se", "2m", 0.3133, 0, 0.848], ["Cl", "2n", 0.2145, 0.5, 0.2835]], "relaxed_in": "r²SCAN", "starting_structure": "a calculated one from the Alexandria database"}, "ground_state": {"method": "r²SCAN", "program": "our DFT code", "energy_above_hull_meV_per_atom": 29, "magnetic_order": "ferromagnetic", "kind_of_order_is_decided_in_this_method": false}, "notes_on_the_results": {"notes": ["The remaining notes are on the crystal's structure and ground state.", "The crystal's relaxation began in space group P-1 with 7 atoms in the primitive cell, and ended within 0.03 Å of the higher symmetry of space group P2/m.", "The magnetic order is undecided, since the lowest states are too close to rank with confidence. DFT often gives a metal weak moments that the real one lacks, so this one's may not be real."]}, "run_times": {"this_property": ["Our DFT code, r²SCAN single point with Bader charges (7 atoms, 616 k-points, spin-polarised): 1.8 min on 16 vCPUs (Intel Xeon)."]}}